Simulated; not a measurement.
{"film": "amorphous In–Ga–Zn oxide (In:Ga:Zn = 2:1:1)", "defect": "an oxygen vacancy", "method": "Plane-wave PAW DFT in VASP 6.6.1, with the potentials In_d, Ga_d_GW, Zn, O and H, at 450 eV, in a periodic amorphous cell of about 72 metal atoms, made self-consistent at the one k-point (¼, ¼, ¼). Each run begins with a rough one in PBEsol, which in a charged cell gives a BRMIX warning, as it starts from neutral atoms. Every run is a single point at a structure that r²SCAN relaxed in our DFT code, in a cell that a learned potential had quenched. A defect's structure is a minimum from a search about one site. It needn't be the lowest there, nor its charge the stable one. The cell has one defect for about 100 O, and a uniform background cancels any charge. Its O are matched to the perfect film's by the least movement, which also names any vacant site, and a distance from the defect is from the nearest of that site and its H. The O K edge is the absorption of X-rays by one O's 1s electron, in the dipole approximation, as the mean of three polarisations. The cell is made self-consistent, without spin, with a whole 1s electron or half of one taken from that O and from the cell, in the meta-GGA r²SCAN or LAK. With that density held, the empty levels are found at four special k-points. A line's energy is its level, plus the cost in total energy of the whole hole in the same functional, plus one constant for each method, which puts crystalline ZnO's highest peak at 537.6 eV, the median of seven published spectra, which span 1.1 eV. Lines are Gaussians, 1 eV wide at half height, and there are no vibrations or excitations of a second electron. Everything is for 528 to 548 eV. The edge is where the cross-section first reaches 0.25 Mb, the mean energy is weighted by it, and a peak is a maximum that stands out by 3% of the highest. An initial-state shift is the depth of r²SCAN's 1s level with no hole, less the mean in the perfect cell. For that, the levels of the half of the atoms that lie furthest from the defect are aligned with the perfect cell's. The O is the hydroxyl's, or at a vacancy the one within 4 Å whose level the vacancy changes most, up or down. It's compared with the O at the same site of the perfect film. A film's spectrum would be the mean over all its O. In, Ga and Zn count as bonded to O within 2.65, 2.35 and 2.5 Å, and to H within 2.45, 2.2 and 2.25, and H to O within 1.3.", "film's_making": "The film is modelled by 8 cubic, periodic and stoichiometric cells of 171 atoms, with no surface and no hydrogen of their own. A learned potential cooled each from a melt, at 10 K/ps from 1,900 to 700 K, at no pressure. r²SCAN relaxed the cells to zero pressure, though a cube keeps a shear stress of about 1 GPa, and aged them: it put a vacancy (neutral, and +2) or a proton at each O, or a hydride beside each metal atom, relaxed, undid that and relaxed again, and kept any form that was over 0.04 eV lower with no O–O or metal–metal bond. A wider search can still find lower ones. A sputtered or ALD film isn't made so, and its structure may differ.", "known_errors": "At three sites in r²SCAN with a whole hole, a 3×3×3 mesh in place of the four k-points changed the cross-section by 1% on average, and moved the edge and peaks by at most 0.1 eV, though a faint peak can come or go. No larger cell was tried, and no second code has repeated a spectrum.", "lab_check": "Six measured peaks of crystalline β-Ga₂O₃, In₂O₃ and Mg(OH)₂ were compared with our nearest ones. On the scale that we had fixed beforehand, from the highest peaks of ZnO and MgO, r²SCAN's with a whole hole were 1.0 eV off on average, or 30% of the peaks' spacing, which misses our bar of 15%. That matched different peaks of MgO, so after seeing the spectra we set the scale here on ZnO alone. On it the miss is 0.5 eV (15%) with a whole hole in either functional, which is no fresh test. Half a hole does as well on the oxides, but gives no separate first peak in the hydroxide. The heights weren't checked, and we found no measured spectrum of a film like these or of a defect.", "series": "O K edges: oxygen vacancies in amorphous In–Ga–Zn oxide (In:Ga:Zn = 2:1:1)", "cell": {"name": "cell 1, site 85", "atoms_with_no_defect": "In36 Ga18 Zn18 O99", "side_Å": 13.07, "film's_density_g/cm³": 6.1}, "charge": "0", "metals_about_the_vacant_site_in_the_perfect_film": "In3Ga", "atoms_within_4_Å_of_the_defect_or_described_below,_by_their_numbers_in_this_cell,_xyz_in_Å": "the vacant site: 0.00 0.00 0.00; In 27: -0.70 -0.67 1.11; In 1: 0.17 -0.95 -1.60; O 91: 1.17 0.75 1.60; O 146: -1.53 1.24 1.06; Ga 50: 1.76 1.58 0.08; O 93: 2.11 0.45 -1.33; O 85: -1.79 0.50 -1.95; In 19: -1.38 2.21 -0.88; O 107: 0.59 2.88 -0.70; O 144: 0.35 -1.81 2.57; Zn 70: 2.31 -1.07 1.97; O 162: 2.05 -2.46 -1.52; O 125: 0.34 -0.05 -3.54; O 72: -2.41 -1.51 2.17; O 169: -0.65 -2.64 -2.75; In 32: 0.59 2.19 3.15; O 102: 3.80 -0.59 0.78", "about_this_form": ["The film doesn't go back once this defect is undone, so its changes include a lasting rearrangement."], "O": "atom 169", "is": "the most changed O within 4 Å", "neighbours_(and_how_many_O_each_metal_has)": "Zn at 1.86 Å (3 O), In at 2.19 Å (5 O), In at 2.28 Å (5 O), In at 2.47 Å (6 O)", "from_the_defect_Å": 3.86, "in_the_perfect_film": "Zn at 1.83 Å (3 O), In at 2.06 Å (5 O), In at 2.17 Å (6 O)", "moved_from_there_Å": 0.57, "initial-state_shift_in_r²SCAN_eV": 0.59, "of_which_the_change_from_the_perfect_film_eV": 0.78, "absorption_in_the_perfect_film": {"cross-section_in_Mb_at_every_0.5_eV_from_528_eV": {"r²SCAN, whole hole": "0.00 0.00 0.00 0.00 0.01 0.06 0.15 0.31 0.56 0.87 1.15 1.19 0.98 0.69 0.42 0.32 0.33 0.39 0.44 0.52 0.61 0.62 0.54 0.48 0.51 0.54 0.55 0.58 0.59 0.56 0.51 0.47 0.43 0.40 0.41 0.41 0.41 0.44 0.43 0.42 0.43", "r²SCAN, half a hole": "0.00 0.00 0.00 0.01 0.03 0.08 0.17 0.32 0.51 0.74 1.11 1.44 1.30 0.84 0.54 0.45 0.46 0.48 0.51 0.60 0.70 0.68 0.60 0.57 0.59 0.61 0.67 0.70 0.68 0.63 0.60 0.55 0.51 0.50 0.49 0.47 0.49 0.49 0.48 0.50 0.49", "LAK, whole hole": "0.00 0.00 0.00 0.00 0.03 0.10 0.20 0.38 0.65 0.91 1.08 1.08 0.93 0.62 0.38 0.32 0.34 0.39 0.42 0.48 0.57 0.59 0.50 0.45 0.50 0.55 0.55 0.56 0.57 0.54 0.50 0.46 0.41 0.39 0.40 0.40 0.41 0.43 0.43 0.42 0.42"}, "peaks_in_eV_(and_Mb)": {"r²SCAN, whole hole": "533.3 (1.21), 538.3 (0.63), 541.8 (0.60)", "r²SCAN, half a hole": "533.6 (1.45), 538.2 (0.71), 541.5 (0.70)", "LAK, whole hole": "533.2 (1.10), 538.3 (0.60), 541.8 (0.57)"}, "edge_eV": {"r²SCAN, whole hole": 531.36, "r²SCAN, half a hole": 531.27, "LAK, whole hole": 531.19}, "mean_energy_eV": {"r²SCAN, whole hole": 538.69, "r²SCAN, half a hole": 538.79, "LAK, whole hole": 538.63}}, "absorption_with_the_defect": {"cross-section_in_Mb_at_every_0.5_eV_from_528_eV": {"r²SCAN, whole hole": "0.00 0.00 0.00 0.00 0.00 0.02 0.09 0.25 0.54 0.89 1.13 1.19 1.09 0.87 0.59 0.51 0.60 0.72 0.68 0.55 0.53 0.53 0.50 0.45 0.43 0.43 0.41 0.37 0.34 0.34 0.36 0.38 0.39 0.37 0.33 0.31 0.33 0.38 0.42 0.42 0.42", "r²SCAN, half a hole": "0.00 0.00 0.00 0.00 0.02 0.06 0.14 0.30 0.56 0.86 1.15 1.37 1.34 0.96 0.71 0.71 0.86 0.91 0.77 0.69 0.70 0.66 0.60 0.58 0.56 0.53 0.47 0.42 0.41 0.41 0.42 0.44 0.44 0.41 0.37 0.36 0.39 0.45 0.45 0.45 0.46", "LAK, whole hole": "0.00 0.00 0.00 0.00 0.00 0.03 0.11 0.28 0.58 0.90 1.13 1.17 1.08 0.83 0.56 0.49 0.57 0.67 0.61 0.50 0.50 0.52 0.48 0.43 0.41 0.41 0.40 0.36 0.33 0.33 0.35 0.37 0.39 0.37 0.32 0.31 0.34 0.38 0.42 0.41 0.41"}, "peaks_in_eV_(and_Mb)": {"r²SCAN, whole hole": "533.3 (1.19), 536.6 (0.73), 544.0 (0.39)", "r²SCAN, half a hole": "533.7 (1.41), 536.3 (0.92)", "LAK, whole hole": "533.3 (1.18), 536.6 (0.68), 544.0 (0.39)"}, "edge_eV": {"r²SCAN, whole hole": 531.5, "r²SCAN, half a hole": 531.37, "LAK, whole hole": 531.43}, "mean_energy_eV": {"r²SCAN, whole hole": 538.15, "r²SCAN, half a hole": 538.15, "LAK, whole hole": 538.13}}, "change_from_the_perfect_film_eV": {"edge": {"r²SCAN, whole hole": 0.14, "r²SCAN, half a hole": 0.11, "LAK, whole hole": 0.24}, "mean energy": {"r²SCAN, whole hole": -0.53, "r²SCAN, half a hole": -0.64, "LAK, whole hole": -0.5}}, "run_times": ["r²SCAN ground state, with core levels and field gradients, in VASP, 2 runs (170 to 171 atoms): 657 to 668 s each on 16 vCPUs (AMD EPYC).", "r²SCAN single point with a core hole, and its absorption at that density, in VASP, 2 runs (170 to 171 atoms): 2,154 to 2,440 s each on 16 vCPUs (AMD EPYC, Intel Xeon).", "r²SCAN single point with half a core hole, and its absorption at that density, in VASP, 2 runs (170 to 171 atoms): 1,921 to 2,078 s each on 16 vCPUs (Intel Xeon).", "LAK single point with a core hole, and its absorption at that density, in VASP, 2 runs (170 to 171 atoms): 1,591 to 1,716 s each on 16 vCPUs (Intel Xeon).", "LAK ground state, with core levels and field gradients, in VASP, 2 runs (170 to 171 atoms): 578 to 1,118 s each on 16 vCPUs (AMD EPYC)."]}